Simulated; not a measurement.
{"formula": "BaSrFe4O8", "space_group": "Cmc2_1", "property": "band gap and magnetic moments under pressure", "method": {"name": "r²SCAN+U (U = 2.5 eV on Fe), from cells of slightly less and more volume with the shape and atoms relaxed, at 0 K", "program": "dft", "known_error": "In our tests of r²SCAN on nine mostly stiff crystals without moments, the gap's dE/d ln V was on average 1.0 eV from the measured one and its dE/dP 7 meV per GPa, though a soft crystal's error per GPa can be many times that, and those tests say nothing of a magnet's slopes."}, "notes": ["The remaining notes are on the crystal's structure and ground state.", "In our tests on oxides, the gap in r²SCAN with a U missed measured ones by 0.5 eV on average, and was about as often too wide as too narrow.", "r²SCAN+U can choose the wrong magnetic order, or give one to a crystal that really has none."], "caution": "Some of these results are doubtful; see the notes after them.", "structure": {"cell": {"a": 8.167, "b": 18.859, "c": 5.389}, "sites": [["Ba", "4a", 0, 0.1151, 0], ["Sr", "4a", 0, 0.3684, 0.4679], ["Fe", "8b", 0.2159, 0.2094, 0.4721], ["Fe", "8b", 0.2302, 0.0434, 0.4903], ["O", "4a", 0, 0.046, 0.4862], ["O", "4a", 0, 0.2136, 0.3772], ["O", "8b", 0.1988, 0.3738, 0.8323], ["O", "8b", 0.209, 0.4602, 0.3243], ["O", "8b", 0.222, 0.2054, 0.8195]], "relaxed_in": "r²SCAN+U (U = 2.5 eV on Fe)", "starting_structure": "a calculated one from the Alexandria database"}, "values": {"gap_slope_with_pressure_meV_per_GPa": -11.5, "gap_slope_with_log_volume_eV": 0.85, "least_direct_gap_slope_with_log_volume_eV": 0.83, "log_moment_slope_with_log_volume": 0.08, "hydrostatic_bulk_modulus_GPa": 73.9}, "ground_state": {"method": "r²SCAN+U", "program": "dft", "energy_above_hull_meV_per_atom": 13, "band_gap_eV": 3.46, "magnetic_order": "antiferromagnetic"}, "notes_on_the_results": {"notes": ["With 2% less and more volume (steps of 0.02 in ln V), and the shape and atoms relaxed, in the same magnetic order, the pressure changes by +1.54 and −1.42 GPa, which is a bulk modulus of 73.9 GPa. Each 1% of volume changes a by 0.48%, b by 0.24% and c by 0.28%.", "The r²SCAN+U gap changes by −19 meV when squeezed and by +15 meV when stretched, so dE/d ln V is 0.85 eV and dE/dP is −11.5 meV per GPa.", "The gap stays direct, so the least direct gap has nearly the same slope.", "The integral of the spin density's size, which is 1.22 μB per atom, changes by −0.17% when squeezed and by +0.16% when stretched, so d ln m/d ln V is 0.08.", "A slope of under 1 eV in the volume is within the method's error, so even its sign is unsure.", "The remaining notes are on the crystal's structure and ground state.", "The crystal lies 13 meV per atom above another structure of this formula, a measured one (COD 2106662) in space group P-31m."]}, "run_times": {"this_property": ["r²SCAN+U relaxation in a fixed cell, 6 runs (56 atoms, 48 k-points, spin-polarised): from 76 s (2 steps) to 3.5 min (4 steps) on 16 vCPUs, summing to 12 min.", "r²SCAN+U single point with band energies, 3 runs (56 atoms, 48 k-points, bands at 31 k-points, spin-polarised): 2.4 to 4.7 min each on 16 vCPUs (Intel Xeon), summing to 11 min.", "Together these used 6.2 vCPU-hours."]}}